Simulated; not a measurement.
{"formula": "CdZn3Se4", "space_group": "P-43m", "property": "point defect", "of": {"defect": "interstitial Zn"}, "method": {"name": "HSE06 supercell at one k-point, with the atoms held where r²SCAN left them after a search in PBEsol, and corrected for its size", "program": "VASP 6.6.1, with our DFT code for the band gap and the permittivities, and pydefect 0.10.1 for the correction", "known_error": "This sort of defect wasn't checked systematically, but donors' levels deeper than 0.1 eV were 0.3 eV from measured ones on average, and anion vacancies' 0.5 eV."}, "notes": ["Charges from +2 to 0 were calculated, in a supercell of 48 atoms whose images lie 10.0 Å apart. There, at one mean-value k-point, away from Γ, VASP relaxed seven defect structures with PBEsol, and then, with r²SCAN, the best at each charge that the defect held. A relaxation stops, often at its first step in the second functional, once it is predicted to gain under 4 meV more in the first or 8 meV in the second, and that gain is counted. One that runs out of steps may have up to 50 meV left. The size correction (after Kumagai and Oba) uses a static permittivity of 9.7.", "Only its likeliest places were calculated, so a lower one may have been missed. Only the nearest neighbours are listed, so longer bonds may be left out.", "A shallow level's depth isn't the hybrid's own, since the model takes its mass and permittivity from the study in r²SCAN.", "The remaining notes are on the crystal's structure and ground state.", "The gap in r²SCAN is typically 20 to 30% too narrow, by our tests."], "caution": "Some of these results are doubtful; see the notes after them.", "structure": {"cell": {"a": 5.783}, "sites": [["Cd", "1a", 0, 0, 0], ["Zn", "3c", 0, 0.5, 0.5], ["Se", "4e", 0.2615, 0.2615, 0.2615]], "relaxed_in": "r²SCAN", "starting_structure": "a calculated one from the Materials Project"}, "values": {"host_band_gap_eV": 2.1, "stable_charges": [2, 1, 0], "further_charges_may_be_stable": true, "transition_levels": [{"charges": "+2/+1", "above_valence_band_eV": 2.02, "below_conduction_band_eV": 0.07, "kind": "shallow donor"}, {"charges": "+1/0", "above_valence_band_eV": 2.08, "below_conduction_band_eV": 0.02, "kind": "shallow donor"}]}, "ground_state": {"method": "r²SCAN", "program": "our DFT code", "energy_above_hull_meV_per_atom": 14, "magnetic_order": "none"}, "notes_on_the_results": {"notes": ["VASP then ran HSE06 on three of the defect's structures and on the perfect cell, with the atoms held. Those are the states that were stable in r²SCAN or might become so, and the hybrid hasn't tested any other charge. The valence-band top is the perfect cell's highest level, moved by r²SCAN's step from its k-point to the true top, and the gap of 2.1 eV is HSE06's by our DFT code.", "As the Fermi level rises through the gap, the defect's charge goes from +2 to +1, then 0. (+2/+1) is shallow: no deeper state of its electron was found, and a hydrogen-like model with a calculated band mass of 0.13 free-electron masses binds it by roughly 0.075 eV. (+1/0) is shallow: no deeper state of its electron was found, and a hydrogen-like model with a calculated band mass of 0.13 free-electron masses binds it by roughly 0.019 eV. No negative state was found to be stable in the gap.", "Counting from the valence-band top, the study from r²SCAN's energies, in the same gap, has (+2/+1) shallow, about 0.075 eV from the conduction-band bottom by a hydrogen-like model; (+1/0) shallow, about 0.019 eV from the conduction-band bottom by a hydrogen-like model.", "At a charge of +2, it has 4 Se at 2.44 Å.", "No run was made at a negative charge, since the search stops where PBEsol shows no level of the defect's own for more electrons, so such a state isn't ruled out.", "The remaining notes are on the crystal's structure and ground state.", "Learned potentials relaxed some other structures of this formula and put them higher, and DFT didn't calculate them, so one may still be lower."]}, "run_times": {"this_property": ["Our DFT code, r²SCAN single point (8 atoms, 54 k-points): 6 s on 4 vCPUs (Intel Xeon).", "Our DFT code, HSE06 single point (8 atoms, 54 k-points): 16 s on 16 vCPUs (Intel Xeon).", "Our DFT code, r²SCAN single point with band energies (8 atoms, 5×5×5 k-mesh, bands at 4 k-points): 6 s on 4 vCPUs (Intel Xeon).", "Our DFT code, r²SCAN DFPT Γ-point phonons, permittivity and Born charges with their ground state (8 atoms, 5×5×5 k-mesh, 7×7×7 k-mesh for the density and further k-points of its own for the field's response): 54 s on 16 vCPUs (Intel Xeon).", "pydefect, finite-size charge corrections, 9 runs: 2 to 4 s each on 4 vCPUs, summing to 23 s.", "Its runs, timed or not, include those on the perfect crystal, and the semilocal search for the defect's structures."]}}